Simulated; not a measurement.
{"formula": "La4Cu3Ge", "space_group": "Pmm2", "property": "plasma frequency and Fermi velocity", "method": {"name": "r²SCAN", "program": "The DFT code and BoltzTraP2 26.3.1", "known_error": "In our tests on 28 metals, its plasma frequencies missed the measured ones by 13% in the median and were mostly too high, most of all in the magnets Fe and FeSn, at 1.7 and 2.6 times the measured."}, "notes": ["BoltzTraP2 interpolated the bands from 1680 irreducible k-points. The sums over the Fermi surface are at 300 K, without spin–orbit coupling. The plasma frequency is Drude's, unscreened. All electrons are taken to have one mean free path λ, which isn't calculated. Correlations that make electrons heavier are left out.", "These are the figures of the magnetic order that is given, and can change much with that order."], "caution": "The crystal's structure or ground state is in some doubt; see the notes after the results.", "structure": {"cell": {"a": 4.204, "b": 4.376, "c": 11.174}, "sites": [["La", "1a", 0, 0, 0], ["La", "1b", 0, 0.5, 0.2898], ["La", "1c", 0.5, 0, 0.5061], ["La", "1d", 0.5, 0.5, 0.7866], ["Cu", "1a", 0, 0, 0.7042], ["Cu", "1b", 0, 0.5, 0.5883], ["Cu", "1c", 0.5, 0, 0.207], ["Ge", "1d", 0.5, 0.5, 0.076]], "relaxed_in": "r²SCAN", "starting_structure": "a calculated one from the Alexandria database"}, "values": {"plasma_frequency_eV": 1.91, "rms_fermi_velocity_1e5_m_per_s": 2.07, "resistivity_times_mean_free_path_1e-16_ohm_m2": 32.0, "lowest_plasma_frequency_eV": 0.85, "highest_plasma_frequency_eV": 2.33, "resistivity_times_mean_free_path_along_best_axis_1e-16_ohm_m2": 22.7, "resistivity_times_mean_free_path_along_worst_axis_1e-16_ohm_m2": 126}, "ground_state": {"method": "r²SCAN", "program": "dft", "energy_above_hull_meV_per_atom": 58, "magnetic_order": "antiferromagnetic", "kind_of_order_is_decided_in_this_method": false}, "notes_on_the_results": {"notes": ["The plasma frequency is 2.33 eV along b, 2.18 along a and 0.85 along c, with a root mean square of 1.91. On their own k-mesh, these sums have 0.83 states per eV and atom at the Fermi level.", "The resistivity times λ is 22.7 × 10⁻¹⁶ Ω m² along b, 23.9 along a and 126 along c, with a harmonic mean of 32.0.", "The remaining notes are on the crystal's structure and ground state.", "The magnetic order is undecided, since the lowest states are too close to rank with confidence. DFT often gives a metal weak moments that the real one lacks, so this one's may not be real."]}, "run_times": {"this_property": ["r²SCAN single point with band energies, 14 runs (16 atoms, 252 k-points, spin-polarised): from 2.1 min (bands at 55 k-points) to 5.2 min (bands at 320 k-points) on 16 vCPUs (AMD EPYC), summing to 48 min.", "BoltzTraP2, band interpolation and Boltzmann transport, 5 runs (16 atoms, 26 bands): from 3 s (55 irreducible k-points) to 25 s (1,680 irreducible k-points) on 4 vCPUs (AMD EPYC), summing to 44 s.", "Together these used 13 vCPU-hours."]}}